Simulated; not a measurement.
{"formula": "La2Nb2O5Se2", "space_group": "I4/mmm", "property": "plasma frequency and Fermi velocity", "method": {"name": "r²SCAN", "program": "The DFT code and BoltzTraP2 26.3.1", "known_error": "In our tests on 28 metals, its plasma frequencies missed the measured ones by 13% in the median and were mostly too high, most of all in the magnets Fe and FeSn, at 1.7 and 2.6 times the measured."}, "notes": ["BoltzTraP2 interpolated the bands from 273 irreducible k-points. The sums over the Fermi surface are at 300 K, without spin–orbit coupling. The plasma frequency is Drude's, unscreened. All electrons are taken to have one mean free path λ, which isn't calculated. Correlations that make electrons heavier are left out.", "These are the figures of the magnetic order that is given, and can change much with that order.", "The remaining notes are on the crystal's structure and ground state.", "Without a U, r²SCAN can turn an insulating oxide or halide with moments into a metal.", "r²SCAN can give a metal moments that are too large, or that the real one lacks, and can choose the wrong order."], "caution": "Some of these results are doubtful; see the notes after them.", "values": {"plasma_frequency_eV": 2.51, "rms_fermi_velocity_1e5_m_per_s": 4.8, "resistivity_times_mean_free_path_1e-16_ohm_m2": 38.0, "lowest_plasma_frequency_eV": 0.2, "highest_plasma_frequency_eV": 3.07, "resistivity_times_mean_free_path_along_best_axis_1e-16_ohm_m2": 25.4, "resistivity_times_mean_free_path_along_worst_axis_1e-16_ohm_m2": null, "spin_polarisation_of_current_percent": 43}, "structure": {"cell": {"a": 4.095, "c": 23.597}, "sites": [["La", "4e", 0, 0, 0.3416], ["Nb", "4e", 0, 0, 0.0799], ["O", "2a", 0, 0, 0], ["O", "8g", 0, 0.5, 0.0922], ["Se", "4e", 0, 0, 0.2013]], "relaxed_in": "r²SCAN", "starting_structure": "a calculated one from the Alexandria database"}, "ground_state": {"method": "r²SCAN", "program": "dft", "energy_above_hull_meV_per_atom": 94, "magnetic_order": "ferromagnetic", "kind_of_order_is_decided_in_this_method": false}, "notes_on_the_results": {"notes": ["The plasma frequency is 3.07 eV in the ab plane and 0.20 along c, with a root mean square of 2.51.", "The resistivity times λ is 25.4 × 10⁻¹⁶ Ω m² in the ab plane and 4700 along c, with a harmonic mean of 38.0. A product of over 999 isn't given as a value, since it is only rough, and the k-mesh's noise can make it far too low.", "The mean plasma frequency is 2.12 eV for the majority spin and 1.34 eV for the minority spin, which add in squares. In these sums the two spins have 0.14 and 0.04 states per eV and atom, with root-mean-square velocities of 4.63 and 5.35 × 10⁵ m/s. With one relaxation time, the current's spin polarisation is 43%, in favour of the majority spin.", "A plasma frequency under 0.2 eV may be mostly the k-mesh's noise.", "The remaining notes are on the crystal's structure and ground state.", "The magnetic order is undecided, since the lowest states are too close to rank with confidence."]}, "run_times": {"this_property": ["r²SCAN single point with band energies, 5 runs (11 atoms, 576 k-points, spin-polarised): from 11 s (bands at 51 k-points) to 29 s (bands at 320 k-points) on 16 vCPUs (AMD EPYC), summing to 1.8 min.", "BoltzTraP2, band interpolation and Boltzmann transport, 3 runs (11 atoms, 9 bands): from 5 s (51 irreducible k-points) to 6 s (273 irreducible k-points) on 4 vCPUs (AMD EPYC), summing to 16 s.", "Together these used 29 vCPU-minutes."]}}